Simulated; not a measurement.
{"formula": "MgCoO3", "space_group": "P-1", "property": "refractive index and optical absorption", "method": {"name": "r²SCAN+U by independent particles, moved to HSE06's gap, without excitons, local fields, phonons or spin–orbit coupling", "program": "dft", "known_error": "We have no test on magnets, and in our tests on 54 other crystals with direct gaps over 1.2 eV, it missed the refractive index measured below the gap by 3% on average."}, "notes": ["In a magnet one shift for all transitions is crude, and those within an ion's own shell, which colour many such crystals, are missing.", "The onsets share the error of HSE06's gap. In our tests on 44 magnetic insulators of 3d metals, HSE06 missed the measured gap, mostly an edge of absorption, by 0.7 eV on average, and was usually too wide.", "Coordinates of k are in the reciprocal axes of the conventional cell.", "The remaining notes are on the crystal's structure and ground state.", "In our tests on oxides, the gap in r²SCAN with a U missed measured ones by 0.5 eV on average, and was about as often too wide as too narrow.", "r²SCAN+U can choose the wrong magnetic order, or give one to a crystal that really has none.", "With a U, an order of the d orbitals can distort a crystal far more than it really does."], "caution": "The crystal's structure or ground state is in some doubt; see the notes after the results.", "values": {"refractive_index_at_long_wavelengths": 2.49, "electronic_permittivity": 6.19, "refractive_index_at_589_nm": 2.71, "refractive_index_at_589_nm_by_polarisation": {"at 62° from c": 2.5, "at 30° from c": 2.77, "at 24° from a": 2.84}, "birefringence_at_long_wavelengths": 0.271, "birefringence_at_589_nm": 0.342, "abbe_number": 7.6, "onset_of_direct_absorption_at_1_per_μm_eV": 2.82, "onset_above_band_gap_eV": 0.01, "onset_of_direct_absorption_at_10_per_μm_eV": 3.17, "direct_absorption_at_589_nm_per_μm": 0, "efficiency_of_an_ideal_solar_cell_0.5_μm_thick_by_direct_absorption_percent": 6.5}, "structure": {"cell": {"a": 4.863, "b": 4.878, "c": 5.303, "alpha": 116.74, "beta": 90.5, "gamma": 119.2}, "sites": [["Mg", "2i", 0.1429, 0.2796, 0.4202], ["Co", "2i", 0.3346, 0.6831, 0.0197], ["O", "2i", 0.0643, 0.7782, 0.2311], ["O", "2i", 0.2821, 0.824, 0.7667], ["O", "2i", 0.4546, 0.513, 0.2303]], "relaxed_in": "r²SCAN+U (U = 2.3 eV on Co)", "starting_structure": "a calculated one from the Materials Project"}, "ground_state": {"method": "r²SCAN+U", "program": "dft", "energy_above_hull_meV_per_atom": 97, "magnetic_order": "antiferromagnetic"}, "notes_on_the_results": {"notes": ["Every transition is moved up by 1.22 eV, which makes the least direct gap 2.82 eV, as in HSE06. That is also its band gap, to within 0.02 eV.", "The transition across r²SCAN+U's least direct gap, at a point near k = (0.48, −0.54, 0.17), is weak: its Kane energy 2|p|²/m is 0.07 eV, as a mean over polarisations. No transition at that point up to 3.0 eV higher has a mean Kane energy of 1 eV.", "Some polarisation reaches 1 per μm at 2.82 eV, and at 3.05 eV all of them do, a spread of 0.24 eV. The first polarisation lies at 53° from a and the last at 30° from b, 80° apart.", "Up to 10 eV, the mean ε₂, smoothed, has peaks of 9.4 at 3.8 eV, 9.4 at 4.5 eV and 9.4 at 5.0 eV.", "Sunlight (AM1.5G) offers 3.0 mA/cm² above the band gap of 2.81 eV, of which a film 500 nm thick on a mirror, with no reflection at its front, absorbs 2.8. With only the radiative loss of a perfect absorber with that gap, a film's efficiency would be 6.5%.", "The remaining notes are on the crystal's structure and ground state.", "The crystal's relaxation began in space group R-3 with 10 atoms in the primitive cell, and didn't keep that symmetry.", "Learned potentials relaxed some other structures of this formula and put them higher, and DFT didn't calculate them, so one may still be lower."]}, "run_times": {"this_property": ["HSE06 single point with band energies (10 atoms, 100 k-points, bands at 11 k-points, spin-polarised): 68 s on 16 vCPUs (AMD EPYC).", "r²SCAN+U single point with independent-particle optics, 2 runs (10 atoms, 448 k-points, spin-polarised): 2.3 min (1 k-point for the optics, 24 empty bands) and 6.8 min (35 empty bands) on 16 vCPUs (AMD EPYC).", "Together these used 2.7 vCPU-hours."]}}